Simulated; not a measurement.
{"formula": "KLiS", "space_group": "P4/nmm", "property": "lattice thermal conductivity", "of": {"temperature_K": 300}, "method": {"name": "the phonons' Boltzmann equation with three-phonon, four-phonon and isotope scattering, and wave-like tunnelling between branches, on forces from r²SCAN", "program": "The DFT code, phono3py 4.13 and FourPhonon 1.3, with our own scripts for the force constants", "known_error": "In our test of r²SCAN near 300 K on 44 crystals that are bonded in three dimensions, it lay typically 13% above single crystals' measured values and 50% above polycrystals', and one in ten was off by a factor of 2."}, "notes": ["The crystal is taken as perfectly ordered, and any mixing of its elements on one kind of site, as in a solid solution, would usually lower the conductivity, and greatly if their masses differ widely.", "The conductivity is a mean over directions, for the perfect lattice as it is at 0 K, whether or not that survives to this temperature.", "The force constants were fitted to the forces in 108 randomly displaced supercells, with Born charges found by perturbation theory with r²SCAN.", "The strongest bonds set the cubic forces' share, which says little of a loosely held atom.", "The carriers' medians are weighted by the heat that each mode carries, and that of the free path needn't be the product of the other two. These medians follow whichever modes still carry the heat, so more scattering can raise them.", "Branches are counted from the lowest at each wavevector.", "The phonons' mesh has 2,025 wavevectors, and a listed mode's share of the heat is that of all its equivalent wavevectors together. The modes nearest Γ also stand for the longer waves that the mesh misses, so their shares, and those of the lowest frequencies, depend on the mesh.", "Tunnelling between branches is in the conductivity, and is left out of the shares of the heat and of the medians.", "Wavevectors q are in the reciprocal axes of the conventional cell.", "The remaining notes are on the crystal's structure and ground state.", "The gap in r²SCAN is typically 20 to 30% too narrow, by our tests."], "caution": "The crystal's structure or ground state is in some doubt; see the notes after the results.", "values": {"conductivity_W_per_m_K": 3.3, "conductivity_by_axis_W_per_m_K": {"a": 3.9, "b": 3.9, "c": 2.3}, "isotopically_pure_conductivity_W_per_m_K": 3.4, "conductivity_in_100_nm_grains_W_per_m_K": 2.5, "conductivity_by_axis_within_one_100_nm_grain_W_per_m_K": {"a": 2.9, "b": 2.9, "c": 1.6}, "frequency_below_which_heat_is_carried_in_100_nm_grains_cm-1": {"50%": 82, "90%": 181}, "percent_of_heat_by_the_lowest_three_branches_in_100_nm_grains": 66, "lattice_thermal_diffusivity_mm2_per_s": 1.9, "isochoric_heat_capacity_MJ_per_m3_K": 1.74, "heat_carriers": {"median_free_path_nm": 15, "median_speed_km_per_s": 2.9, "median_lifetime_ps": 4.7, "percent_of_heat_capacity_that_carries_half_the_heat": 1.5}, "frequency_below_which_heat_is_carried_cm-1": {"50%": 65, "90%": 167}, "percent_of_heat_by_frequency_cm-1": {"0 to 25": 13, "25 to 50": 27, "50 to 75": 17, "75 to 100": 16, "100 to 125": 8, "125 to 150": 6, "150 to 175": 4, "175 to 200": 3, "200 to 225": 1, "over 225": 5}, "percent_of_heat_by_branch": {"1": 27, "2": 24, "3": 23, "4": 2, "5": 6, "6": 5, "7 to 18": 13}, "modes_that_carry_the_most_heat": [{"branch": 3, "at": "q = (1/15, 0, 0)", "equivalent_wavevectors": 4, "frequency_cm-1": 28, "speed_km_per_s": 5.4, "lifetime_ps": 45, "percent_of_heat": 4.8}, {"branch": 1, "at": "q = (1/15, 0, 0)", "equivalent_wavevectors": 4, "frequency_cm-1": 14, "speed_km_per_s": 2.9, "lifetime_ps": 100, "percent_of_heat": 3.2}, {"branch": 3, "at": "q = (1/15, 0, 1/9)", "equivalent_wavevectors": 8, "frequency_cm-1": 38, "speed_km_per_s": 5.1, "lifetime_ps": 18, "percent_of_heat": 3.0}, {"branch": 1, "at": "q = (1/15, 0, 1/9)", "equivalent_wavevectors": 8, "frequency_cm-1": 21, "speed_km_per_s": 2.8, "lifetime_ps": 49, "percent_of_heat": 2.4}, {"branch": 2, "at": "q = (1/15, 0, 0)", "equivalent_wavevectors": 4, "frequency_cm-1": 19, "speed_km_per_s": 3.7, "lifetime_ps": 32, "percent_of_heat": 1.6}, {"branch": 2, "at": "q = (1/15, 0, 1/9)", "equivalent_wavevectors": 8, "frequency_cm-1": 24, "speed_km_per_s": 3.4, "lifetime_ps": 21, "percent_of_heat": 1.5}, {"branch": 3, "at": "q = (0, 0, 1/9)", "equivalent_wavevectors": 2, "frequency_cm-1": 25, "speed_km_per_s": 4.7, "lifetime_ps": 36, "percent_of_heat": 1.5}, {"branch": 2, "at": "q = (1/15, 1/15, 1/9)", "equivalent_wavevectors": 8, "frequency_cm-1": 29, "speed_km_per_s": 3.3, "lifetime_ps": 25, "percent_of_heat": 1.5}], "heat_capacity_weighted_anharmonic_linewidth_percent_of_frequency": 3.2, "cubic_forces_at_classical_thermal_displacements_percent_of_harmonic": 21, "four_phonon_percent_of_heat_carrying_phonons_scattering": 9, "tunnelling_percent_of_conductivity": 4}, "structure": {"origin_choice": 2, "cell": {"a": 4.309, "c": 6.956}, "sites": [["K", "2c", 0.25, 0.25, 0.3404], ["Li", "2a", 0.75, 0.25, 0], ["S", "2c", 0.25, 0.25, 0.8121]], "relaxed_in": "r²SCAN", "starting_structure": "a calculated one from the Materials Project"}, "ground_state": {"method": "r²SCAN", "program": "dft", "energy_above_hull_meV_per_atom": 0, "magnetic_order": "none"}, "notes_on_the_results": {"notes": ["The conductivity would be 11% higher without four-phonon scattering, and 1% lower in the relaxation-time approximation.", "Our own correction for the longest sound waves, which phono3py's mesh samples poorly, gives 10% of the conductivity.", "The grains' walls are taken to scatter every phonon. The conductivity in grains includes 0.13 W/(m K) of tunnelling, which was calculated again with the walls' scattering added to the modes' widths. The values by axis within one grain include tunnelling.", "Tunnelling isn't calculated again for the mean values without four-phonon scattering and with one isotope of each element, but is held at 0.13 W/(m K).", "By the fitted force constants, the lowest optical mode at Γ is 110 cm⁻¹, moving the atoms mostly perpendicular to c, with 90% of its kinetic energy on K; and the lowest mode of the waves that double the cell, at Z, is 49 cm⁻¹, moving the atoms mostly perpendicular to c, with 49% of its kinetic energy on S, 41% on K and 11% on Li. A mode can be low because its atoms are heavy, so these shares needn't show which atom is held most loosely.", "A separate calculation of its harmonic spectrum, by frozen waves, found no imaginary mode at its own wavevectors.", "The remaining notes are on the crystal's structure and ground state.", "Learned potentials relaxed some other structures of this formula and put them higher, and DFT didn't calculate them, so one may still be lower."]}, "run_times": {"this_property": ["Drawing of randomly displaced supercells: 1 s on 4 vCPUs (Intel Xeon).", "r²SCAN single point, 104 runs: from 6 s (18 atoms, 12 k-points) to 18 s (30 atoms, 12 k-points) on 4 vCPUs (AMD EPYC), summing to 20 min.", "r²SCAN single point, 8 runs: from 6 s (18 atoms, 48 k-points) to 11 s (30 atoms, 3×3×3 k-mesh) on 16 vCPUs (AMD EPYC), summing to 68 s.", "r²SCAN DFPT permittivity and Born charges with their ground state (6 atoms, 64 k-points, further k-points of its own for the field's response): 13 s on 4 vCPUs (AMD EPYC).", "phono3py and FourPhonon, phonon Boltzmann transport with three-phonon scattering and randomly sampled four-phonon processes, after a fit of force constants to given forces (6 atoms, 2,025 three-phonon q-points): 4.3 min on 16 vCPUs (AMD EPYC).", "Together these used 2.8 vCPU-hours."]}}